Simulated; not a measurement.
{"formula": "Sr4RhBi", "space_group": "C2/c", "property": "orbital make-up of the electronic states", "method": {"name": "r²SCAN, with Löwdin's projections of the states", "program": "our DFT code", "known_error": "In our tests on 61 crystals, our DFT code and VASP agreed within 0.05 eV on a centre and 1 point on a share nine times in ten, but another choice of orbitals often changes a share by 10 to 60% of itself, and typically moves a centre by 0.1 eV, or by 0.3 for an early metal's d and 0.7 for a metal's p."}, "notes": ["Our DFT code projects the states on free atoms' orbitals, made orthogonal by Löwdin's method, and our own script averages over energy, so counts and shares are approximate.", "The values leave out spin–orbit coupling.", "The remaining notes are on the crystal's structure and ground state.", "r²SCAN can give a metal moments that are too large, or that the real one lacks, and can choose the wrong order."], "caution": "Some of these results are doubtful; see the notes after them.", "values": {"filled_shells": null, "shares_at_the_fermi_level_percent": null}, "structure": {"cell": {"a": 10.038, "b": 14.82, "c": 6.963, "beta": 120.41}, "sites": [["Sr", "8f", 0.1149, 0.17, 0.0822], ["Sr", "8f", 0.2223, 0.4408, 0.304], ["Rh", "4e", 0, 0.0003, 0.25], ["Bi", "4e", 0, 0.6332, 0.25]], "relaxed_in": "r²SCAN", "starting_structure": "a calculated one from the Alexandria database"}, "ground_state": {"method": "r²SCAN", "program": "our DFT code", "energy_above_hull_meV_per_atom": 53, "magnetic_order": "ferromagnetic", "kind_of_order_is_decided_in_this_method": false}, "notes_on_the_results": {"notes": ["A run for this analysis departs from the ground state's: a moment differs by 0.20 μB. So one of the two isn't converged, or they are in different states. For that reason its figures, which follow, don't count as the crystal's values. Filled states per atom, of the shells that this analysis covers, with their centre, and in brackets their mean energies around the 10% and the 90% mark: Rh 4d, 9.0 electrons at −1.74 eV (−2.17 to −1.28); Bi 6s, 1.9 electrons at −10.77 eV (−10.83 to −9.71); Bi 6p, 4.9 electrons at −2.24 eV (−3.04 to −1.22). Energies are from the Fermi level, and states are counted down to −12 eV, or −17 for Bi 6s and Bi 6p. A shell may have gaps between its marks, and a little weight in a distant band can pull either one far out.", "A run for this analysis departs from the ground state's: a moment differs by 0.20 μB. So one of the two isn't converged, or they are in different states. For that reason its figures, which follow, don't count as the crystal's values. States at the Fermi level, per eV and per atom of each element: Sr 4d 0.332, Rh 4d 0.109, Bi 6s 0.013 and Bi 6p 0.204. So the states there are 58% Sr 4d, 5% Rh 4d, 1% Bi 6s, 9% Bi 6p and 28% in other orbitals. The d shell of Sr is wide enough to take in part of its neighbours' states, so its share can be too high. All the states, of both spins, per eV and atom: 0.383 at the Fermi level. Below it they average 0.545 over 0.3 eV and 0.498 over 1.5 eV, and above it 0.499 and 0.838. Within 1.5 eV of the Fermi level, and averaged over about 0.1 eV, that density is highest (1.28) at +1.25 eV. It is lowest (0.18) at −1.05 eV."]}, "run_times": {"this_property": ["Our DFT code, r²SCAN single point with density of states, 8 runs (12 atoms, 11×11×11 k-mesh for the density of states, spin-polarised): from 5.2 min (6×6×6 k-mesh) to 10 min (9×9×9 k-mesh) on 16 vCPUs (AMD EPYC), summing to 62 min.", "Of these, the runs added for the analysis of the shells (methods run: r²SCAN) used 8.4 vCPU-hours.", "Of these, the runs added for the analysis of the Fermi level (methods run: r²SCAN) used 8.3 vCPU-hours.", "A calculation may also rest on runs that weren't added for it."]}}